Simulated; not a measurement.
{"property": "capture of carriers at a defect's level", "host": "monoclinic HfO₂", "formula": "HfO2", "space_group": "P2_1/c", "defect": "Si on a site of Hf", "symbol": "Si_Hf", "level": "(0/-1)", "series": ["Capture at the levels of Si_Hf in monoclinic HfO₂", "Capture at the (0/-1) level of Si_Hf in monoclinic HfO₂, alone and with a neighbouring defect", "Capture at the (0/-1) level of defects on a site of Hf in monoclinic HfO₂", "Capture at the (0/-1) level of Si on a cation's site, in several hosts"], "method": "Every value is calculated by DFT, and not measured, in our plane-wave PAW DFT code. Each is under its method's name: the screened hybrid HSE06; DD-r²SCAN, which is r²SCAN with a share of 1/ε∞ = 0.22 of unscreened exact exchange; the middle-range hybrid HISS; or plain r²SCAN, whose gap is too narrow. The cell has 144 sites, on r²SCAN's lattice, with one mean-value k-point and smooth cutoffs centred on 510 eV (HSE06 and HISS) and 540 eV (DD-r²SCAN and r²SCAN). Each charge's start came from a search of many sites, shapes and spins in r²SCAN and HSE06, on an earlier build. HSE06 relaxed those starts. To find two states that a downhill path joins, one charge's structure is then given the other charge and relaxed. Each method relaxed both states at those spins, and followed each along the line through the minima, with closed shells kept unpolarised. Lower electronic states were searched for at both minima's structures, and not at the other points. The points take a looser SCF tolerance than the default, which moved a test's energy by under 0.2 meV. Where the carrier leaves its orbital on the defect, the difference of the two curves is extended as a straight line. Levels have Kumagai and Oba's correction (Phys. Rev. B 89, 195205), and count from that method's own band edges. The ions beyond the cell are added, as a second vibration that a point charge displaces, to the relaxation energies, Huang–Rhys factors, light, barriers and cross-sections. Cross-sections follow Alkauskas, Yan and Van de Walle (Phys. Rev. B 90, 075202), on each method's anharmonic curves. All take HSE06's electron–phonon coupling with the bands within 26 meV of the edge, uncorrected for the cell's charge, and a point charge's Sommerfeld factor at HSE06's harmonic mean mass. That analysis is by our own code. There is no spin–orbit coupling, dispersion term, vibrational entropy or narrowing of the gap by vibrations.", "lab_check": {"result": "This kind missed most of the marks that were set before it was compared with measurements. Only its levels passed. The figures are HSE06's, mostly for Si, Ge and GaN, and no gate oxide or silicon nitride was checked.", "levels": "Passed in HSE06 and DD-r²SCAN, and missed in the other two. 55 of 57 were found, and missed by 0.13 eV on average (10% of the gap), and by up to 0.67. DD-r²SCAN's missed by 0.13, HISS's by 0.18 and r²SCAN's by 0.28. Differences within a host missed by 0.14 eV, which is 90% of their mean size, though those over 0.2 eV had the right sign in 93% of pairs. The only three in oxides (Ga₂O₃ and ZnO) were all about 0.4 eV too shallow (34 to 71% of their depth). HSE06's gaps of GaN and AlN are 8% too narrow, and the other hybrids' 5 to 16% too wide. Oxides' gaps may be further off.", "relaxation_energies": "Missed. 20 were too large by 0.17 eV on average (53% of the measured mean), as an offset and not a factor, and the other hybrids' were larger still. In GaN about 0.07 eV of that comes from how the measured ones are defined. Changes within a host were good to 28%, and those over 0.1 eV had the right sign in 96% of pairs. Ten phonon energies were 37% too low, largely as they leave out the ions beyond the cell.", "light": "Missed. All 16 energies were too low, by 0.45 eV on average (17%; DD-r²SCAN's missed by 12% and HISS's by 11%) and by up to 1.3 in ZnO, though changes over 0.2 eV within a host all had the right sign. Ten widths in GaN were within 11% on average, but their order was unreliable.", "cross_sections": "Missed badly. 30 of 44 got a value. The 16 that release under three times their relaxation energy were off by a median factor of 10, and by up to 10⁵. The other 14 were off by a median factor of about 6,000, and by up to 10¹⁰ or more, nearly all too low, as were all 7 at attractive centres.", "barriers": "Missed. The cross-sections' own had a value for only 11, which missed by 0.02 eV on average, or as much as their size. Of the 16 classical barriers on the curves, 8 were under 0.1 eV, and the rest were 0.12 to 2.3 eV. So a high barrier or a small cross-section here doesn't show that the real capture is slow."}, "known_error": "A random sample, of 69 levels of 25 defects, was repeated in HSE06 in a cell about twice as large, at one k-point. In gaps over 2 eV the levels moved by 0.3% of the gap on average, the relaxation energies by 1.5% of their mean and the barriers by 5% of theirs. In narrower gaps those were 1.3%, 7% and 27%, the last mostly in a few cases. Cross-sections typically moved under twofold, but at worst by over 10⁵ (in Ge). By the later, fuller set of those repeats, about one in nine distances between the minima, and one in seven Huang–Rhys factors, moved by 10% or more. Searching 26 crossings in all coordinates changed their barriers by about 20% of their mean, and lowered 5 by over 0.1 eV. In a small cell, VASP's HSE06 repeated 172 sums of the two relaxation energies to 0.3% of their mean in the wider gaps, and to 0.5% in the narrower. In one more it ended in another electronic state, and was 55% higher. A barrier that rests on an extended curve is rough. Searching 61 defects again, with three times the random moves, found a lower state at 7 of their 183 stable charges (4%).", "definitions": "Q is the mass-weighted distance along the straight line from the higher charge's minimum (x = 0) to the lower's (x = 1). A charge's relaxation energy is its energy at the other's structure above its own minimum. Its phonon energy is from the cell's curvature along Q about that minimum, and its Huang–Rhys factor counts the phonons in its relaxation. A barrier on the curves is the least classical energy at which the two states meet, with the carrier at its band's edge. Tunnelling or a crossing off the line can make a real activation energy far lower, and a repulsive centre's field adds to it. Marcus's is (released − λ)²/4λ, for the mean relaxation energy λ, where the two are within twofold. A capture is inverted if it releases more than the final charge's relaxation energy. Light's energies are vertical ones, between the level and that band's edge. They're given where they lie in the gap and both charges keep the carrier on the defect, and don't show that it glows. A width is at half height, for a Gaussian. It takes one vibration along the line for all those in the cell, and so is narrower than they would give wherever soft and stiff ones both take part. A cross-section is for direct capture by many phonons alone, into one final structure, and is the coefficient over √(3kT/m), with the density-of-states mass. It leaves out capture through excited or hydrogen-like states, other vibrations, Auger capture and light, so a real one can be far larger. The carrier is taken to be in its band, though many oxides trap holes by themselves. A host's atom between the sites, with an empty site beside it, has sometimes just swung aside by about 1 Å, with its bonds whole. A small v is a vacancy.", "notes_with_values_in_HSE06_unless_they_name_another_method": ["In this host HSE06 traps a hole with no defect, about 0.11 eV from its band's edge. So a defect binds one only by as much as its level is deeper than that.", "Some of these results are doubtful; see the notes after them."], "band_gap_eV": {"HSE06": 5.72, "DD-r²SCAN": 6.58, "HISS": 6.58, "r²SCAN": 4.59}, "level_above_valence_band_eV": {"HSE06": 4.7, "DD-r²SCAN": 5.02, "HISS": 5.26, "r²SCAN": 3.85}, "distance_between_the_minima_u½Å": {"HSE06": 6.41, "DD-r²SCAN": 6.62, "HISS": 6.58, "r²SCAN": 6.29}, "longest_move_of_an_atom_Å": {"HSE06": 0.71, "DD-r²SCAN": 0.73, "HISS": 0.74, "r²SCAN": 0.68}, "part_of_each_relaxation_energy_from_ions_beyond_the_cell_eV": 0.28, "states": [{"charge": 0, "net_spin_μB": 0, "structure_in_HSE06": "One Si lies on a 7-fold site of Hf, with 5 O at 1.73 to 1.88 Å.", "relaxation_energy_eV": {"HSE06": 2.11, "DD-r²SCAN": 2.15, "HISS": 2.26, "r²SCAN": 1.95}, "phonon_energy_meV": {"HSE06": 41, "DD-r²SCAN": 42, "HISS": 43, "r²SCAN": 39}, "Huang_Rhys_factor": {"HSE06": 48.0, "DD-r²SCAN": 48.0, "HISS": 49.0, "r²SCAN": 46.0}}, {"charge": -1, "net_spin_μB": 1, "structure_in_HSE06": "One Si lies 0.61 Å from a 7-fold site of Hf, with 3 O at 1.67 to 1.69 Å.", "relaxation_is_a_rough_one_from_an_extended_curve_in": "HSE06, DD-r²SCAN, HISS and r²SCAN", "relaxation_energy_eV": {"HSE06": 2.21, "DD-r²SCAN": 2.92, "HISS": 3.1, "r²SCAN": 2.27}, "phonon_energy_meV": {"HSE06": 30, "DD-r²SCAN": 31, "HISS": 31, "r²SCAN": 29}, "Huang_Rhys_factor": {"HSE06": 68.0, "DD-r²SCAN": 89.0, "HISS": 93.0, "r²SCAN": 71.0}}], "electron_capture": {"reaction": "Si_Hf(0) + e⁻ → Si_Hf(-1)", "centre": "neutral", "energy_released_eV": {"HSE06": 1.02, "DD-r²SCAN": 1.56, "HISS": 1.31, "r²SCAN": 0.73}, "barrier_rests_on_an_extended_curve_in": "HSE06, DD-r²SCAN, HISS and r²SCAN", "Marcus's_barrier_eV": {"HSE06": 0.15, "DD-r²SCAN": 0.09, "HISS": 0.17, "r²SCAN": 0.22}, "absorbed_light_that_frees_the_carrier_eV": {"HSE06": 3.13, "DD-r²SCAN": 3.71, "HISS": 3.57, "r²SCAN": 2.69}, "direct_multiphonon_cross_section_at_300_K_cm²": {"HSE06": 9.9e-20, "DD-r²SCAN": 6.3e-19, "HISS": 1.9e-21, "r²SCAN": 2.3e-21}, "its_range_among_the_hybrids_in_decades": 2.5, "in_HSE06": {"coupling_eV_per_u½Å": 0.021, "coupling_taken_at": "Si_Hf(-1)", "Sommerfeld_factor_at_300_K": 1.0, "coefficient_at_300_K_cm³_per_s": 9.3e-13, "cross_section_cm²": {"150 K": 7.4e-24, "450 K": 3.9e-18}, "its_activation_energy_near_300_K_eV": 0.28}}, "hole_capture": {"reaction": "Si_Hf(-1) + h⁺ → Si_Hf(0)", "centre": "attractive", "energy_released_eV": {"HSE06": 4.7, "DD-r²SCAN": 5.02, "HISS": 5.26, "r²SCAN": 3.85}, "barrier_on_the_curves_eV": {"HSE06": "not found, as the level stops moving", "DD-r²SCAN": "not found, as the level stops moving", "HISS": "not found, as the level stops moving"}, "Marcus's_barrier_eV": {"HSE06": 0.74, "DD-r²SCAN": 0.61, "HISS": 0.63, "r²SCAN": 0.36}, "emitted_light_eV": {"HSE06": 2.59, "DD-r²SCAN": 2.87, "HISS": 3.01, "r²SCAN": 1.9}, "its_width_at_0_K_eV": {"HSE06": 0.43, "DD-r²SCAN": 0.42, "HISS": 0.43, "r²SCAN": 0.42}, "doubts_on_the_cross_section": "An attractive centre often captures much faster through its hydrogen-like states.", "direct_multiphonon_cross_section_at_300_K_cm²": {"r²SCAN": "under 1e-24"}, "in_HSE06": {"coupling_eV_per_u½Å": 0.011, "coupling_taken_at": "Si_Hf(-1)", "Sommerfeld_factor_at_300_K": 15.0}}, "agreement_between_methods": {"the_level_lies": {"in the gap's upper half": "HSE06, DD-r²SCAN, HISS and r²SCAN"}, "the_electron's_capture_is": {"not inverted": "HSE06, DD-r²SCAN, HISS and r²SCAN"}, "the_hole's_capture_is": {"inverted": "HSE06, DD-r²SCAN, HISS and r²SCAN"}, "range_of_λ_among_the_hybrids_as_percent_of_its_mean": 21}, "atoms_in_HSE06": {"orbital_that_takes_the_carrier": "By Löwdin's projections at x = 0.5 and one k-point, which can make like atoms differ, it has 49% on Si1 (mostly s) and 7% on O4 (mostly p), and 3% on the half of the atoms that is furthest from the defect.", "bonds_and_near_distances_that_change_most_Å_from_0_to_-1": ["O4–Si1 1.820 → 2.754", "O5–Si1 1.883 → 2.660", "Hf5–O4 2.769 → 2.092", "O5–Hf3 2.396 → 2.148", "O5–Hf1 2.352 → 2.134", "Hf4–O4 2.320 → 2.132"], "columns": "atom | place at x = 0, in Å from the defect's middle | move to x = 1, in Å | moments at x = 0 and 1, in μB | Bader charges likewise", "nearest_atoms": ["Si1 | 0.00 0.00 0.00 | 0.35 -0.14 0.05 | 0.00 0.56 | 3.26 2.51", "O1 | 0.80 -1.28 -0.83 | 0.18 -0.13 0.01 | 0.00 0.06 | -1.53 -1.55", "O2 | 1.38 1.08 0.16 | 0.19 -0.07 -0.04 | 0.00 0.06 | -1.49 -1.53", "O3 | 0.53 -0.57 1.63 | 0.05 -0.10 0.01 | 0.00 0.05 | -1.47 -1.53", "O4 | -0.83 1.05 -1.24 | -0.10 0.55 -0.43 | 0.00 0.04 | -1.52 -1.36", "O5 | -1.53 -0.92 0.60 | -0.37 -0.28 0.38 | 0.00 0.04 | -1.50 -1.38", "O6 | -1.32 1.65 1.17 | -0.07 0.03 -0.04 | 0.00 0.03 | -1.38 -1.36", "Hf1 | -0.60 -2.10 2.42 | -0.09 -0.04 0.06 | 0.00 0.01 | 2.77 2.77", "Hf2 | -2.35 2.53 -0.51 | -0.03 0.03 -0.06 | 0.00 0.01 | 2.77 2.77", "Hf3 | -2.83 0.49 2.03 | 0.01 -0.04 -0.02 | 0.00 0.01 | 2.77 2.78", "Hf4 | -1.99 0.37 -3.13 | 0.01 0.09 -0.01 | 0.00 0.01 | 2.77 2.76", "Hf5 | 0.28 3.08 -2.77 | -0.09 -0.06 0.03 | 0.00 0.01 | 2.74 2.77"]}, "curves_in_HSE06": {"columns": "x | Q in u½Å | the cell's energy in eV above its own minimum, of Si_Hf(0) | of Si_Hf(-1). Brackets mark a point that the curve leaves out, as one charge's electrons are changing their state there or before it, and a dash one that wasn't obtained.", "points": ["-0.41 | -2.63 | 2.671 | (3.818)", "-0.33 | -2.11 | 1.457 | (2.606)", "-0.24 | -1.52 | 0.630 | (1.782)", "-0.17 | -1.11 | 0.298 | (1.450)", "0.00 | 0.00 | 0.000 | (1.149)", "0.17 | 1.07 | 0.150 | (1.241)", "0.33 | 2.14 | 0.459 | 1.153", "0.50 | 3.21 | 0.806 | 0.783", "0.67 | 4.28 | 1.144 | 0.391", "0.83 | 5.34 | 1.472 | 0.108", "1.00 | 6.41 | 1.826 | 0.000", "1.19 | 7.66 | 2.366 | 0.183", "1.35 | 8.63 | 2.977 | 0.634", "1.49 | 9.58 | 3.860 | 1.437", "1.64 | 10.51 | 5.083 | 2.640"]}, "host_crystal": {"primitive_cell_Å": ["5.1136 0.0000 -0.0068", "0.0000 5.1816 0.0000", "-0.8647 0.0000 5.2237"], "supercell_matrix": [[-1, 2, -1], [1, 2, 1], [2, -1, -1]], "nearest_image_Å": 12.4, "means_over_directions_in_r²SCAN": {"optical_permittivity": 4.55, "static_permittivity": 17.6, "mean_longitudinal_optical_phonon_meV": 83}, "masses_of_one_band_and_valley_in_HSE06": {"electron": {"density_of_states": 1.6, "harmonic_mean": 1.3}, "hole": {"density_of_states": 3.1, "harmonic_mean": 2.7}}}, "notes_on_the_results": {"notes_with_values_in_HSE06_unless_they_name_another_method": ["This Si_Hf(0) lies 0.03 eV above the lowest that was found at that charge. The level between the two charges' lowest states is at 4.73 eV from the valence band's edge.", "When the lowest Si_Hf(0) was given an electron, it relaxed to a state 0.92 eV above the lowest Si_Hf(-1).", "In HSE06, DD-r²SCAN and HISS the level stops moving along the line before it reaches the valence band. An excited state, which an extended curve may follow, or other motions could still take it there, so this doesn't show that holes are captured slowly.", "In HSE06, DD-r²SCAN, HISS and r²SCAN an atom moves by over 0.6 Å, so one straight vibration describes the change only roughly.", "In DD-r²SCAN the curves leave out one or more points at or between the minima, from where the energy or slope breaks from their trend, so barriers beyond that are less sure."]}, "run_times": ["HSE06 relaxation and search for lower electronic states in our DFT code, 4 runs (144 atoms): 31 to 40 s each on one H200.", "HSE06 in our DFT code: both charges' relaxations, the points of both curves, and the searches for lower electronic states (144 atoms): 241 s on one H200.", "HSE06 relaxation of the perfect supercell, and band edges in the primitive cell, in our DFT code (144 atoms): 19 s on one H200.", "HSE06 electron–phonon couplings with the band edges in our DFT code (144 atoms): 107 s on one H200.", "DD-r²SCAN in our DFT code: both charges' relaxations, the points of both curves, and the searches for lower electronic states (144 atoms): 340 s on one H200.", "DD-r²SCAN relaxation of the perfect supercell, and band edges in the primitive cell, in our DFT code (144 atoms): 17 s on one H200.", "HISS in our DFT code: both charges' relaxations, the points of both curves, and the searches for lower electronic states (144 atoms): 303 s on one H200.", "HISS relaxation of the perfect supercell, and band edges in the primitive cell, in our DFT code (144 atoms): 49 s on one H200.", "r²SCAN in our DFT code: both charges' relaxations, the points of both curves, and the searches for lower electronic states (144 atoms): 1,072 s on 32 vCPUs (AMD EPYC).", "r²SCAN relaxation of the perfect supercell, and band edges in the primitive cell, in our DFT code (144 atoms): 20 s on 32 vCPUs (AMD EPYC)."]}